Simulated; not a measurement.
{"formula": "NaNp2F8", "space_group": "C2/m", "property": "Mössbauer parameters", "of": {"nucleus": "237Np"}, "method": {"name": "r²SCAN", "program": "dft", "known_error": "In our tests its isomer shifts missed 6 measured ones by 6 mm/s on average, of a range of 92."}, "notes": ["The parameters are for atoms at rest. They are calculated with harder PAW data than usual. Velocities are for the γ ray of 59.54 keV. They are calculated without the U, on the structure and in the magnetic order that r²SCAN+U gave. The coupling is eQVzz, for the ground level's tabulated quadrupole moment Q of +3886 mb (Stone, IAEA, INDC(NDS)-0833, 2021).", "The isomer shift is against NpAl₂, from the density at the nucleus by a straight line that is fitted to the measured shifts of 6 sites. So few sites, of which only one is in a metal, make the known error itself unsure. The one of Np(VI) was missed by 16 mm/s when it was left out of the fit. We haven't compared this nucleus's calculated couplings with measured ones.", "Spin–orbit coupling is left out, which can move the gradients at and beside Np. In our tests it moved some heavy elements' by next to nothing, and Bi's in Bi₂Se₃ by over half.", "The gradients are those of the magnetic state, whose order, uneven filling of the orbitals or slight distortion can give a site a gradient or an asymmetry that the structure's symmetry forbids.", "The remaining notes are on the crystal's structure and ground state.", "The ground state's moments on neptunium are the spins alone, without the orbital moments that spin–orbit coupling brings. The real moments on neptunium, and their order, may be quite different, or they may vanish.", "r²SCAN+U can choose the wrong magnetic order, or give one to a crystal that really has none."], "caution": "The crystal's structure or ground state is in some doubt; see the notes after the results.", "structure": {"cell": {"a": 13.903, "b": 3.93, "c": 5.59, "beta": 113.9}, "sites": [["Na", "2a", 0, 0, 0], ["Np", "4i", 0.3382, 0, 0.3369], ["F", "4i", 0.0986, 0, 0.4392], ["F", "4i", 0.1767, 0, 0.9491], ["F", "4i", 0.2929, 0, 0.6913], ["F", "4i", 0.4801, 0, 0.2449]], "relaxed_in": "r²SCAN+U (U = 1 eV on Np)", "starting_structure": "a calculated one from the Alexandria database"}, "values": {"sites": {"Np": {"isomer_shift_mm_per_s": 16, "quadrupole_coupling_mm_per_s": null}}}, "ground_state": {"method": "r²SCAN+U", "program": "dft", "energy_above_hull_meV_per_atom": 18, "magnetic_order": "ferromagnetic", "kind_of_order_is_decided_in_this_method": false}, "notes_on_the_results": {"notes": ["At Np the calculation gives a quadrupole coupling eQVzz of +27.00 mm/s, from Vzz = +13.8 at 42° to its shortest bond (to F) and η = 0.47, with Vzz in 10²¹ V/m².", "No quadrupole coupling is given as a value, since the f shell may be partly filled, and this calculation can't be relied on for which of its orbitals are filled.", "No hyperfine field is given, since at Np it usually comes mostly from the 5f electrons' orbital moment, which needs spin–orbit coupling.", "The remaining notes are on the crystal's structure and ground state.", "The magnetic order is undecided, since the lowest states are too close to rank with confidence.", "The electrons with a U may settle in several states, and this is the lowest that a search found in this cell.", "The ground state's Fermi level lies about 0.1 eV above a gap of about 1.0 eV, with 1 electron between them for every 11 atoms, and about 0.1 eV below a gap of about 1.6 eV, with 1 hole between them for every 11 atoms.", "The crystal comes out as a metal with its U, which suits insulators: a U favours moments, and an order of charges or orbitals that would open a gap can be missed."]}, "run_times": {"this_property": ["r²SCAN single point (11 atoms, 64 k-points, spin-polarised): 47 s on 4 vCPUs (Intel Xeon).", "r²SCAN single point (11 atoms, 648 k-points, spin-polarised): 89 s on 16 vCPUs (Intel Xeon).", "r²SCAN single point with electric field gradients, 2 runs (11 atoms, spin-polarised, 800 eV cutoff): 1.7 min (648 k-points) and 1.7 min (1,536 k-points) on 16 vCPUs.", "Together these used 80 vCPU-minutes."]}}